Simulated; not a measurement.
{"formula": "Sm4GaSbS9", "space_group": "Aea2", "property": "relaxed structure and ground state", "method": {"name": "RPBE", "program": "our DFT code", "in_general": "The crystal is relaxed with density functional theory in our DFT code, a plane-wave PAW code, using RPBE, a GGA functional, with spin. DFT starts from a learned potential's guess (PET-MAD or PET-OMat) where that lies near the starting structure, and from the starting structure too where the guess goes far. A few collinear magnetic orders are tried wherever a moment survives, and the relaxation keeps the starting symmetry unless such an order lowers it. All this is at 0 K, for perfectly ordered crystals, without zero-point energy, spin–orbit coupling, a Hubbard U or long-range dispersion forces.", "caveats": ["Sm's empty 4f level may really lie below the conduction band, and narrow the gap.", "Holding 4f in the core can leave false steps in formation energy against La and Lu, which keep it in the valence. We haven't measured them in RPBE. A frozen 4f shell overstates the lanthanides' contraction. In our r²SCAN tests against measured cells, insulators' volumes were typically 2% too large with Pr or Nd and 1 to 2% too small with Dy to Tm, against 0.5% too large with Y, La or Lu.", "Our PAW files hold the 4f electrons of Sm in the core, as those of a trivalent ion, so its 4f moments and levels are left out unless a method treats that shell by name."]}, "notes": ["Sm is calculated as trivalent, with its 4f electrons held in the core, so their moment and levels are left out. Its PAW file is pslibrary's, regenerated by Quantum ESPRESSO 7.5's atomic code with an added f projector that was set by agreement with VASP.", "Holding 4f in the core can leave false steps in formation energy against La and Lu, which keep it in the valence. We haven't measured them in RPBE. A frozen 4f shell overstates the lanthanides' contraction. In our r²SCAN tests against measured cells, insulators' volumes were typically 2% too large with Pr or Nd and 1 to 2% too small with Dy to Tm, against 0.5% too large with Y, La or Lu. Sm's empty 4f level may really lie below the conduction band, and narrow the gap."], "structure": {"cell": {"a": 13.871, "b": 14.314, "c": 14.665}, "sites": [["Sm", "8b", 0.098, 0.1713, 0], ["Sm", "8b", 0.1059, 0.1105, 0.4539], ["Sm", "8b", 0.187, 0.1649, 0.7195], ["Sm", "8b", 0.1898, 0.3903, 0.4924], ["Ga", "8b", 0.0905, 0.3943, 0.2289], ["Sb", "8b", 0.1134, 0.4209, 0.7703], ["S", "4a", 0, 0, 0.005], ["S", "4a", 0, 0, 0.6402], ["S", "8b", 0.0135, 0.1919, 0.8189], ["S", "8b", 0.0718, 0.2549, 0.5749], ["S", "8b", 0.082, 0.0912, 0.2606], ["S", "8b", 0.0992, 0.4101, 0.9389], ["S", "8b", 0.1873, 0.3014, 0.1344], ["S", "8b", 0.1989, 0.4836, 0.315], ["S", "8b", 0.2466, 0.2318, 0.388], ["S", "8b", 0.2453, 0.0588, 0.0711]], "relaxed_in": "RPBE", "starting_structure": "a measured one from the Crystallography Open Database", "before_relaxation": {"space_group": "Aea2", "cell": {"a": 13.64, "b": 13.983, "c": 14.166}, "sites": [["Sm", "8b", 0.101, 0.1722, 0], ["Sm", "8b", 0.1038, 0.1119, 0.4441], ["Sm", "8b", 0.1811, 0.1655, 0.7157], ["Sm", "8b", 0.1855, 0.391, 0.4881], ["Ga", "8b", 0.0925, 0.395, 0.2263], ["Sb", "8b", 0.1131, 0.421, 0.7585], ["S", "4a", 0, 0, 0.0058], ["S", "4a", 0, 0, 0.6374], ["S", "8b", 0.0054, 0.195, 0.8206], ["S", "8b", 0.068, 0.2527, 0.5737], ["S", "8b", 0.0819, 0.0933, 0.2454], ["S", "8b", 0.0998, 0.4109, 0.9306], ["S", "8b", 0.1901, 0.3033, 0.1315], ["S", "8b", 0.1982, 0.4878, 0.3125], ["S", "8b", 0.2464, 0.2344, 0.3826], ["S", "8b", 0.2498, 0.0571, 0.0682]]}}, "values": {"volume_Å3_per_atom": 24.26, "density_g_per_cm3": 4.93, "formation_energy_eV_per_atom": -1.482, "band_gap_eV": 2.25, "least_direct_gap_eV": 2.25, "magnetic_order_without_4f_moments": "none"}, "measured": ["Measured at an unlisted temperature: a = 13.640 Å, b = 13.983 Å and c = 14.166 Å (Chen et al., Journal of the American Chemical Society, 2011; COD 4105840). The relaxed volume is 7.8% larger. In the measured cell, the relaxed fractional coordinates put every atom within 0.16 Å of its measured place."], "notes_on_the_results": {"notes": ["Relaxed Sm₄GaSbS₉: space group Aea2, 60 atoms in the primitive cell, 24.26 Å³ per atom, 4.93 g/cm³", "Neighbours: Sm1 has 7 S (6 at 2.80 to 2.98 and 1 at 3.53 Å) [2 more S at 4.00 to 4.07 Å]. Sm2 has 7 S (6 at 2.77 to 2.88 and 1 at 3.48 Å) [2 more S at 3.83 to 3.84 Å]. Sm3 has 8 S (6 at 2.80 to 2.95 and 2 at 3.43 to 3.70 Å). Sm4 has 7 S at 2.78 to 3.07 Å. Ga has 4 S (1 at 2.31, 2 at 2.34 and 1 at 2.36 Å) [GaS₄ tetrahedron, angles 105 to 113°]. Sb has 4 S at 2.48 to 2.83 Å [SbS₄, all to one side, with angles of 82 to 162°]. S1 has 4 Sm (2 at 2.80 and 2 at 3.07 Å). S2 has 2 Ga at 2.36 Å (113° apart) and 4 Sm (2 at 3.48 and 2 at 3.70 Å). S3 has 1 Ga at 2.31 Å and 2 Sm at 2.84 and 2.92 Å. S4 and S9 have 4 Sm at 2.77 to 2.95 Å. S5 has 2 Sb at 2.48 and 2.72 Å and 2 Sm at 2.87 and 3.43 Å. S6 has 1 Sb at 2.49 Å and 4 Sm (3 at 2.87 to 3.04 and 1 at 3.53 Å). S7 has 1 Ga at 2.34 Å and 3 Sm (1 at 2.90 and 2 at 2.98 Å). S8 has 1 Ga at 2.34 Å, 1 Sb at 2.83 Å and 2 Sm at 2.93 and 2.95 Å. S10 has 4 Sm at 2.78 to 2.82 Å. The shortest Sm–Sb distance is 3.82 Å, Sb–Sb 3.88 Å, Ga–Ga 3.93 Å and Sm–Ga 3.94 Å.", "Formation energy: −1.482 eV per atom, from rhombohedral Sm (space group R-3m), α-Ga (space group Cmce), rhombohedral Sb (space group R-3m) and orthorhombic S₈ (space group Fddd).", "Magnetism: no moments survive from a start with parallel spins. Sm's 4f moment is left out, since its 4f electrons are held in the core.", "Band gap (RPBE): 2.25 eV, direct, at the zone-boundary point k = (0, 0, 1). Here k is in the reciprocal axes of the conventional cell."]}, "run_times": {"this_calculation": ["The learned potential PET-OMat, first guess at the structure, which DFT may not use (60 atoms): 10 s on 4 vCPUs (AMD EPYC).", "Our DFT code, RPBE single point, 2 runs (60 atoms): 75 s (8 k-points, spin-polarised) and 2.0 min (32 k-points) on 16 vCPUs (Intel Xeon).", "Our DFT code, RPBE relaxation (60 atoms, 8 k-points, 10 steps): 7.3 min on 16 vCPUs (Intel Xeon).", "Our DFT code, RPBE single point with band energies, 2 runs (60 atoms, 8 k-points): 2.6 min (bands at 23 k-points) and 3.1 min (bands at 26 k-points) on 16 vCPUs (AMD EPYC).", "Together these used 4.3 vCPU-hours."]}}